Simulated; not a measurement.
{"formula": "Cs2CaCd2Se4", "space_group": "C2/m", "property": "relaxed structure and formation energy", "method": {"name": "r²SCAN+rVV10", "program": "dft"}, "notes": ["A learned potential took the relaxation's first steps, and DFT finished it. No distortion of lower symmetry was looked for, except any that an order of spins or orbitals brings, so the crystal may be unstable against one.", "The hull is built from a list of measured and predicted phases of these elements, in the same method. Most of those were relaxed by a learned potential and then loosely by DFT, which in a few left the potential's cell as it was.", "A label such as Se1 counts that element's sites, in the structure's order.", "The formation energy is relative to bcc Cs, fcc Ca, hcp Cd and trigonal Se.", "Our list of phases has no other structure of this formula, so none was compared.", "The gap in r²SCAN+rVV10 is typically 20 to 30% too narrow, by our tests."], "structure": {"cell": {"a": 16.371, "b": 4.352, "c": 8.369, "beta": 107.91}, "sites": [["Cs", "4i", 0.1268, 0, 0.5479], ["Ca", "2a", 0, 0, 0], ["Cd", "4i", 0.3313, 0, 0.0244], ["Se", "4i", 0.2024, 0, 0.1742], ["Se", "4i", 0.485, 0, 0.2305]], "relaxed_in": "r²SCAN+rVV10", "before_relaxation": {"source": "a calculated one from the Alexandria database", "space_group": "C2/m", "cell": {"a": 16.732, "b": 4.425, "c": 8.494, "beta": 107.9}, "sites": [["Cs", "4i", 0.1261, 0, 0.5476], ["Ca", "2a", 0, 0, 0], ["Cd", "4i", 0.3314, 0, 0.0234], ["Se", "4i", 0.203, 0, 0.1736], ["Se", "4i", 0.4841, 0, 0.2277]]}}, "values": {"formation_energy_eV_per_atom": -1.38, "energy_above_hull_meV_per_atom": 7, "cohesive_energy_eV_per_atom": 3.3, "band_gap_eV": 2.02, "gap_is_direct": true, "least_direct_gap_eV": 2.02, "density_g_per_cm3": 4.96, "volume_Å3_per_atom": 31.52, "magnetic_order": "none", "dimensions_of_bonding": 3, "is_polar": false, "nearest_neighbours_Å": {"Cd–Se": 2.58, "Ca–Se": 2.97, "Cs–Se": 3.66}, "neighbours": {"Cs": "7 Se at 3.66 to 3.74 Å", "Ca": "6 Se (4 at 2.97 and 2 at 3.18 Å) [CaSe₆ octahedron, angles 86 to 94°]", "Cd": "4 Se (1 at 2.58, 2 at 2.69 and 1 at 2.77 Å) [CdSe₄ tetrahedron, angles 104 to 115°]", "Se1": "3 Cd (2 at 2.69 and 1 at 2.77 Å), 1 Ca at 3.18 Å and 3 Cs (1 at 3.70 and 2 at 3.74 Å)", "Se2": "1 Cd at 2.58 Å, 2 Ca at 2.97 Å and 4 Cs (2 at 3.66 and 2 at 3.69 Å)"}, "shortest_distances_of_other_pairs_Å": {"Cd–Cd": 3.37, "Ca–Cd": 3.57, "Cs–Cs": 3.98}, "lowest_mixture_of_other_formulas": [{"formula": "Cs2Cd3Se4", "space_group": "Ibam", "share_of_atoms": 0.5, "formation_energy_eV_per_atom": -1.053, "structure_is_by_analogy": true}, {"formula": "Cs2CdSe2", "space_group": "Ibam", "share_of_atoms": 0.278, "formation_energy_eV_per_atom": -1.226, "structure_is_from": "OQMD"}, {"formula": "CaSe", "space_group": "Fm-3m", "share_of_atoms": 0.222, "formation_energy_eV_per_atom": -2.337, "structure_is_from": "the Materials Project"}], "energy_above_that_mixture_meV_per_atom": 7}, "notes_on_the_results": {"notes": ["Through its 6 Se, Ca shares edges with 2 Ca and 4 Cd, and corners with 2 Cd. Through its 4 Se, Cd shares edges with 2 Ca and 2 Cd, and corners with 1 Ca and 2 Cd (Cd–Se–Cd 108°). That count leaves out Cs.", "No moments survive from a start with parallel spins.", "The band gap is direct, at Γ."], "on_the_method": {"known_error": "On compounds with a large volume per atom in our tests, it missed measured formation enthalpies by 0.06 eV per atom and volumes by 1.7% on average. Its competing phases and elements may have used any of our builds. Put on one zero, their energies agreed within 0.13 meV per atom in nine of ten, but about one magnetic run in fifty ended in another state."}}, "run_times": {"relaxation_and_ground_state": ["The learned potential PET-MAD, first guess at the structure, which DFT may not use (9 atoms): 13 s on 4 vCPUs (AMD EPYC).", "r²SCAN+rVV10 single point, 2 runs (9 atoms): 16 s (36 k-points, spin-polarised) and 19 s (144 k-points) on 4 vCPUs (Intel Xeon).", "r²SCAN+rVV10 relaxation (9 atoms, 36 k-points, 6 steps): 7 s on 16 vCPUs (Intel Xeon).", "r²SCAN+rVV10 single point with band energies (9 atoms, 36 k-points, bands at 85 k-points): 17 s on 16 vCPUs (Intel Xeon).", "r²SCAN+rVV10 single point with band energies (9 atoms, 36 k-points, bands at 5 k-points): 10 s on 4 vCPUs (Intel Xeon).", "Together these used 10 vCPU-minutes."]}}